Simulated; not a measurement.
{"reaction": "[Pd(H₂O)₄]²⁺ + C₁₀H₁₂N₂O₈⁴⁻ ⇌ [Pd(C₁₀H₁₂N₂O₈)]²⁻ + 4 H₂O", "what": "Binding of C₁₀H₁₂N₂O₈⁴⁻, to give Pd(II) with 1 × ethylenediaminetetraacetate, at a net charge of −2", "ligand": {"name": "ethylenediaminetetraacetate", "as_a_neutral_molecule": "C₁₀H₁₆N₂O₈", "SMILES_without_its_movable_protons,_and_with_its_donors_numbered": "[O-:3]C(=[O:7])C[N:1](CC([O-:4])=[O:8])CC[N:2](CC([O-:5])=[O:9])CC([O-:6])=[O:10]"}, "about": "An equilibrium in water at 25 °C and infinite dilution, of the sort that decides what wet etches, cleans and polishes dissolve and keep in solution. A complex here has one central atom, and is given in its lowest form found, with whatever number of bound waters that has. Ions and ligands are crossed to fill series, so many of these species would really precipitate, polymerise or react further, or form too slowly to be seen, and none of that is considered.", "series": ["Binding of C₁₀H₁₂N₂O₈⁴⁻, to give M(II) with 1 × ethylenediaminetetraacetate, at a net charge of −2", "Binding of L, with a charge of −4, to give Pd(II) with 1 × L, at a net charge of −2", "Binding of C₁₀H₁₂N₂O₈⁴⁻, to give Pd(II) with n × ethylenediaminetetraacetate, at a net charge of +2 − 4n"], "method": {"solvent": "There are two models of the water, both inside a continuum. The fuller one gives each solute 12 explicit outer waters, beyond any that are bound to its centre. The other has no outer waters. The continuum has no hydrogen bonds, and hydrates small or highly charged ions too weakly, so without outer waters a reaction that neutralises charge is often too favourable by many powers of ten.", "structures": "The learned potential OrbMol-v2, with a cheap continuum and corrections from DFT, searched the number of bound waters, the donors, the protons' places, the shape and the conformation. The lowest forms were then relaxed in B3LYP-D4 by PySCF, in C-PCM water with SMD's radii, with def2-SVP on H to F, def2-TZVP on heavier atoms (less the main groups' f functions), and diffuse functions on N, chalcogens and halogens. They were ranked by their free energy in ωB97M-V, the main method, less 8 kJ/mol for each bound water, which is our estimate of its gain from outer waters. The lowest was given outer waters, as were any close second and any likely form with one or two more bound waters, which may last only among outer ones. The lowest of those was then taken, by that method and the potential's vibrations, or by DFT's own where those were in doubt. It's used in every method. The model with no outer waters uses the form from which that cluster was begun, which needn't be its own lowest. Except under its clusters, a species is described below as it is with no outer waters.", "outer_waters": "The learned potential searched about 250 arrangements of the outer waters on that form, and B3LYP-D4 relaxed the whole of the likeliest cluster in which the solute keeps its protons and ligands. Its vibrations are from one-sided differences of DFT's forces, less the potential's estimate of their anharmonic error. A solute X has the chemical potential of X(H₂O)₁₂, less that of (H₂O)₁₂ at a twelfth of the liquid's concentration. One minimum so stands for the liquid's many arrangements. Bound waters may come off as it relaxes, which leaves more than 12 outer ones, and those further ones are subtracted at water's own chemical potential. The solute's conformation isn't searched again among the waters, so it may keep an inner hydrogen bond that they would really open. A free ligand, or an ion with only water's ligands, usually has the mean of two or three independent searches. Any CCSD(T) value with outer waters is ωB97M-V's, plus what CCSD(T) changes in the reaction without them, in which each proton is for this counted as H₃O⁺ less H₂O. There is none if a species has another form among the waters.", "free_energies": "All methods share the terms for nuclear motion: a rigid rotor with B3LYP-D4's unscaled harmonic vibrations, from differences of its forces, with Grimme's free-rotor entropy for modes under about 100 cm⁻¹. Small imaginary wavenumbers, which waters' nearly free turns often give, count as real. The terms include the spin's multiplicity and the symmetry number, which for a complex and its clusters is that of its donors on the nearest ideal polyhedron, halved if it's chiral and its ligand isn't. A linear complex has the whole molecule's, if that is larger. Other forms, conformers and orbital degeneracy aren't counted. Solutes are at 1 mol/L, and water is the pure liquid.", "stand_ins": "So it searched again, with a closed-shell element standing in for the centre, for the forms and outer waters of [Pd(C₁₀H₁₂N₂O₈)]²⁻. DFT relaxed both results with the real element, and the second was taken if it was clearly lower or a new form.", "energies": "Final energies are single points by PySCF, in the def2-TZVPD basis with density fitting, in SMD's continuum of water at 25 °C, with SMD18's radii for Br and I and at least 2 Å for each metal. Elements past Kr have def2's scalar-relativistic core potentials, and there is no other relativity, no spin–orbit coupling and no counterpoise correction. The second continuum is C-PCM, with 1.2 times the van der Waals radii (1.32 Å for H, and at least 2.4 Å for metals) and no surface tensions. The values in a vacuum are on the same structures. There most ions with two or more negative charges don't bind their last electrons, which only the basis holds in.", "water": "With outer waters, a water molecule's chemical potential is the step from (H₂O)₁₂ to (H₂O)₁₃, by the means of about 16 searches of each. Without them, it's that of one molecule in the continuum, at 55.34 mol/L.", "properties": "Charges, spins and Wiberg's bond orders are of ωB97M-V's orbitals in SMD, in intrinsic atomic orbitals that are built on the free atoms' Hartree–Fock orbitals. The frontier levels are that calculation's too, where the lowest empty one is often a diffuse state, and the dipole is about the centre of mass.", "tests": "Of 464 species that were searched again with twice the starts, 13 came out over 14 kJ/mol lower with outer waters, which is 2.5 powers of ten in a constant, and 13 as much higher. The largest fall was 25 kJ/mol. Of 925 searches of outer waters on ions that had several, 1 ended over 25 kJ/mol above their middle one, or the lower of two. Such a stray is left out, but wouldn't be noticed in a complex with a ligand, which nearly always has only one. In 189 reactions with no outer waters, ωB97M-V/def2-QZVPPD was 2.9 kJ/mol from the main method on average (4.2% of their free energies' mean size). In 189 reactions with no outer waters, ωB97M-V by Psi4 was 0.9 kJ/mol from the main method on average (1.3% of their free energies' mean size).", "runs": "The runs below include those on rival forms, whose warnings needn't apply to the forms that are used."}, "doubts": ["Some of these results are doubtful; see the notes after them."], "results": [{"model": "with 12 outer waters", "equation": "[Pd(H₂O)₄]²⁺ + C₁₀H₁₂N₂O₈⁴⁻ ⇌ [Pd(C₁₀H₁₂N₂O₈)]²⁻ + 4 H₂O", "known_error": "Against 553 binding constants that were measured, or follow from measured constants, ωB97M-V's values with 12 outer waters were 2.5 powers of ten off on average (50% of their mean size), with a mean error of +1.8. The other methods' average misses were: PBE0-D3(BJ) 3.3, r²SCAN-D4 2.9, CCSD(T) 2.5 (on 131). Between like-charged cases that differ only in the ion or the ligand, the 2741 changes were off by 67% of their measured mean size, and 92% of the 1754 of a power of ten or more had the right sign. Within one oxidation state, the 2708 changes were off by 67% of their measured mean size, and 92% of the 1736 of a power of ten or more had the right sign. The check of ωB97M-V, whose marks were 2 powers of ten, 50% and 85%, was missed. For the 80 with a ligand that we class, like this one, as binding by three or more donors, the mean error was +6.2, with a standard deviation of 4.0. For the 20 with this case's charges, the mean error was +9.3, with a standard deviation of 4.6. For the 11 with this ion, the mean error was +0.3, with a standard deviation of 1.9. For the 21 with this ligand, the mean error was +11.7, with a standard deviation of 2.4.", "scatter": "Independent searches of one solute's outer waters scatter by about 6 kJ/mol, which here is a standard deviation of about 1.3 in the value.", "log₁₀ K of binding": {"ωB97M-V": 34.6, "PBE0-D3(BJ)": 36.7, "r²SCAN-D4": 38.0}, "agreement": "The 3 methods agree in sign, and span 3.4, or 10% of ωB97M-V's value. They share the structures and the model of the water, whose errors aren't in that spread."}, {"model": "with no outer waters", "equation": "[Pd(H₂O)₄]²⁺ + C₁₀H₁₂N₂O₈⁴⁻ ⇌ [Pd(C₁₀H₁₂N₂O₈)]²⁻ + 4 H₂O", "known_error": "Against 553 binding constants that were measured, or follow from measured constants, ωB97M-V's values with no outer waters were 9.3 powers of ten off on average (185% of their mean size), with a mean error of +9.3. The other methods' average misses were: PBE0-D3(BJ) 10.0, r²SCAN-D4 10.1, LC-ωPBE-D3(BJ) 10.4, CCSD(T) 9.1 (on 188). Between like-charged cases that differ only in the ion or the ligand, the 2741 changes were off by 121% of their measured mean size, and 93% of the 1754 of a power of ten or more had the right sign. Within one oxidation state, the 2708 changes were off by 120% of their measured mean size, and 93% of the 1736 of a power of ten or more had the right sign. The check of ωB97M-V, whose marks were 2 powers of ten, 50% and 85%, was missed. For the 80 with a ligand that we class, like this one, as binding by three or more donors, the mean error was +16.8, with a standard deviation of 9.9. For the 20 with this case's charges, the mean error was +22.1, with a standard deviation of 4.2. For the 11 with this ion, the mean error was +6.0, with a standard deviation of 3.2. For the 21 with this ligand, the mean error was +27.0, with a standard deviation of 9.8.", "log₁₀ K of binding": {"ωB97M-V": 54.1, "PBE0-D3(BJ)": 57.2, "r²SCAN-D4": 59.0, "LC-ωPBE-D3(BJ)": 57.5}, "agreement": "The 4 methods agree in sign, and span 4.9, or 9% of ωB97M-V's value. They share the structures and the model of the water, whose errors aren't in that spread.", "in_another_continuum": {"ωB97M-V in C-PCM": 69.7}}], "free_energy's_parts_kJ_per_mol": {"ωB97M-V energy in a vacuum": -2757.5, "ωB97M-V SMD solvation": 2506.2, "B3LYP-D4 nuclear motion, with spin and symmetry": -57.6, "total with no outer waters": -308.9, "ωB97M-V change to the model with outer waters": 111.4, "total with 12 outer waters": -197.5}, "species": [{"species": "[Pd(H₂O)₄]²⁺", "spin": "singlet", "spins_tried": ["singlet"], "coordination_number": 4, "shape": "square planar", "bonds_to_the_centre": [{"donor": "H₂O", "B3LYP-D4_lengths_Å": [2.037, 2.037, 2.039, 2.039], "ωB97M-V_bond_orders": [0.34, 0.34, 0.33, 0.33]}], "ωB97M-V_charges_e": {"Pd": 1.11, "H₂O, on average": 0.22}, "most_positive_proton": {"on": "O", "ωB97M-V_charge_e": 0.457, "B3LYP-D4_bond_length_Å": 0.976}, "ωB97M-V_levels_eV": {"highest filled": -11.048, "lowest empty": -1.159}, "ωB97M-V_dipole_D": 3.67, "ωB97M-V_SMD_solvation_energy_kJ_per_mol": -980.7, "B3LYP-D4_zero_point_energy_kJ_per_mol": 270.7, "B3LYP-D4_symmetric_stretch_of_the_bonds_to_the_centre_cm⁻¹": 446, "symmetry_number": 8, "searched": {"relaxations by the learned potential": 264, "constitutions ranked by DFT": 4, "forms that DFT began to relax": 5}, "its_clusters_with_outer_waters": [{"hydrogen_bonds_given_to_the_outer_waters": 8, "hydrogen_bonds_taken_from_them": 2, "ωB97M-V_charge_on_them_e": 0.71, "B3LYP-D4_bonds_to_the_centre_Å": {"H₂O": [2.032, 2.036, 2.036, 2.044]}, "ωB97M-V_chemical_potential_less_that_with_no_outer_waters_kJ_per_mol": -66.3}, {"hydrogen_bonds_given_to_the_outer_waters": 8, "hydrogen_bonds_taken_from_them": 2, "ωB97M-V_charge_on_them_e": 0.65, "B3LYP-D4_bonds_to_the_centre_Å": {"H₂O": [2.03, 2.038, 2.04, 2.048]}, "ωB97M-V_chemical_potential_less_that_with_no_outer_waters_kJ_per_mol": -47.0}, {"hydrogen_bonds_given_to_the_outer_waters": 8, "hydrogen_bonds_taken_from_them": 2, "ωB97M-V_charge_on_them_e": 0.74, "B3LYP-D4_bonds_to_the_centre_Å": {"H₂O": [2.034, 2.034, 2.035, 2.043]}, "ωB97M-V_chemical_potential_less_that_with_no_outer_waters_kJ_per_mol": -60.4}]}, {"species": "C₁₀H₁₂N₂O₈⁴⁻", "spin": "singlet", "ωB97M-V_most_negative_donor's_charge_e": -0.8, "ωB97M-V_levels_eV": {"highest filled": -7.867, "lowest empty": 1.064}, "ωB97M-V_dipole_D": 9.21, "ωB97M-V_SMD_solvation_energy_kJ_per_mol": -2376.1, "B3LYP-D4_zero_point_energy_kJ_per_mol": 605.6, "symmetry_number": 1, "searched": {"relaxations by the learned potential": 352, "constitutions ranked by DFT": 1, "forms that DFT began to relax": 5}, "its_clusters_with_outer_waters": [{"hydrogen_bonds_given_to_the_outer_waters": 0, "hydrogen_bonds_taken_from_them": 13, "ωB97M-V_charge_on_them_e": -1.1, "ωB97M-V_chemical_potential_less_that_with_no_outer_waters_kJ_per_mol": -44.9}, {"hydrogen_bonds_given_to_the_outer_waters": 0, "hydrogen_bonds_taken_from_them": 13, "ωB97M-V_charge_on_them_e": -1.1, "ωB97M-V_chemical_potential_less_that_with_no_outer_waters_kJ_per_mol": -43.7}, {"hydrogen_bonds_given_to_the_outer_waters": 0, "hydrogen_bonds_taken_from_them": 13, "ωB97M-V_charge_on_them_e": -1.13, "ωB97M-V_chemical_potential_less_that_with_no_outer_waters_kJ_per_mol": -47.0}]}, {"species": "[Pd(C₁₀H₁₂N₂O₈)]²⁻", "spin": "singlet", "spins_tried": ["singlet"], "coordination_number": 4, "shape": "square planar", "opposite_each_other": ["amine N of C₁₀H₁₂N₂O₈ and carboxyl O of C₁₀H₁₂N₂O₈", "amine N of C₁₀H₁₂N₂O₈ and carboxyl O of C₁₀H₁₂N₂O₈"], "bonds_to_the_centre": [{"donor": "amine N of C₁₀H₁₂N₂O₈", "B3LYP-D4_lengths_Å": [2.035, 2.041], "ωB97M-V_bond_orders": [0.4, 0.4]}, {"donor": "carboxyl O of C₁₀H₁₂N₂O₈", "B3LYP-D4_lengths_Å": [2.049, 2.068], "ωB97M-V_bond_orders": [0.31, 0.3]}], "ωB97M-V_charges_e": {"Pd": 0.88, "C₁₀H₁₂N₂O₈": -2.88}, "ωB97M-V_levels_eV": {"highest filled": -9.115, "lowest empty": 0.39}, "ωB97M-V_dipole_D": 11.27, "ωB97M-V_SMD_solvation_energy_kJ_per_mol": -727.4, "B3LYP-D4_zero_point_energy_kJ_per_mol": 625.3, "symmetry_number": 2, "searched": {"relaxations by the learned potential": 792, "constitutions ranked by DFT": 61, "forms that DFT began to relax": 18}, "other_forms": [{"form": "[Pd(C₁₀H₁₂N₂O₈)(H₂O)]²⁻", "spin": "singlet", "shape": "square planar", "donors": {"amine N of C₁₀H₁₂N₂O₈": 2, "carboxyl O of C₁₀H₁₂N₂O₈": 1, "H₂O": 1}, "free_energy_above_it_with_no_outer_waters_kJ_per_mol": {"ωB97M-V": 20.8, "PBE0-D3(BJ)": 17.2, "r²SCAN-D4": 15.7, "LC-ωPBE-D3(BJ)": 22.7}}], "B3LYP-D4_harmonic_wavenumbers_cm⁻¹": "38 40 52 58 72 92 105 120 135 165 179 188 197 214 236 260 302 329 335 353 383 397 408 430 443 477 524 551 584 589 606 610 626 662 720 736 750 755 816 856 904 915 922 936 959 962 969 984 1004 1022 1056 1085 1094 1108 1169 1229 1258 1275 1294 1314 1321 1327 1332 1334 1357 1368 1373 1377 1400 1402 1414 1433 1438 1444 1448 1459 1477 1599 1600 1648 1655 3081 3086 3089 3091 3094 3107 3146 3147 3151 3158 3164 3169", "B3LYP-D4_atoms_Å": "Pd 0.000 0.000 0.000; O -1.191 2.310 4.573; C -0.308 1.550 4.094; O 0.675 1.072 4.712; C -0.509 1.224 2.596; N 0.465 0.292 1.966; C 0.325 -1.091 2.505; C -0.945 -1.754 1.954; O -1.363 -1.334 0.800; O -1.494 -2.659 2.588; C 1.871 0.850 1.964; C 2.556 0.648 0.620; N 1.656 1.066 -0.514; C 2.066 0.532 -1.847; C 0.865 0.064 -2.674; O -0.207 -0.263 -2.022; O 0.968 -0.035 -3.900; C 1.370 2.524 -0.576; C 2.568 3.473 -0.813; O 3.713 3.001 -1.017; O 2.261 4.695 -0.786; H -1.516 0.804 2.475; H -0.483 2.170 2.039; H 0.317 -1.089 3.602; H 1.183 -1.688 2.163; H 1.798 1.917 2.204; H 2.467 0.375 2.753; H 2.782 -0.414 0.462; H 3.498 1.212 0.591; H 2.649 1.272 -2.406; H 2.701 -0.352 -1.691; H 0.877 2.835 0.353; H 0.647 2.686 -1.388", "forms_compared_with_outer_waters": {"about": "Each is from its own search, and as DFT left it. Their free energies are by ωB97M-V and B3LYP-D4's vibrations, since the learned potential's were in doubt here.", "forms": [{"form": "[Pd(C₁₀H₁₂N₂O₈)]²⁻", "spin": "singlet", "shape": "square planar", "donors": {"amine N of C₁₀H₁₂N₂O₈": 2, "carboxyl O of C₁₀H₁₂N₂O₈": 2}, "free_energy_kJ_per_mol": 0}, {"form": "[Pd(C₁₀H₁₂N₂O₈)(H₂O)]²⁻", "spin": "singlet", "shape": "square planar", "donors": {"amine N of C₁₀H₁₂N₂O₈": 2, "carboxyl O of C₁₀H₁₂N₂O₈": 1, "H₂O": 1}, "free_energy_kJ_per_mol": 2}]}, "its_clusters_with_outer_waters": [{"hydrogen_bonds_given_to_the_outer_waters": 0, "hydrogen_bonds_taken_from_them": 10, "ωB97M-V_charge_on_them_e": -0.62, "B3LYP-D4_bonds_to_the_centre_Å": {"amine N of C₁₀H₁₂N₂O₈": [2.032, 2.036], "carboxyl O of C₁₀H₁₂N₂O₈": [2.045, 2.064]}, "ωB97M-V_chemical_potential_less_that_with_no_outer_waters_kJ_per_mol": -27.9}], "the_first_cluster's_B3LYP-D4_atoms_Å": "Pd 0.000 0.000 0.000; O -1.997 1.220 4.636; C -0.859 0.998 4.132; O 0.231 1.006 4.755; C -0.873 0.775 2.616; N 0.364 0.246 1.988; C 0.637 -1.148 2.442; C -0.402 -2.095 1.830; O -0.834 -1.771 0.653; O -0.774 -3.106 2.437; C 1.532 1.205 2.066; C 2.222 1.354 0.714; N 1.210 1.587 -0.381; C 1.724 1.345 -1.764; C 0.688 0.638 -2.645; O -0.197 -0.093 -2.033; O 0.751 0.735 -3.871; C 0.498 2.886 -0.279; C 1.372 4.151 -0.308; O 2.546 4.096 -0.741; O 0.788 5.196 0.106; H -1.704 0.099 2.377; H -1.111 1.743 2.156; H 0.637 -1.218 3.537; H 1.627 -1.450 2.068; H 1.142 2.169 2.411; H 2.257 0.856 2.810; H 2.758 0.433 0.453; H 2.947 2.179 0.752; H 2.048 2.281 -2.233; H 2.594 0.675 -1.704; H -0.100 2.909 0.637; H -0.211 2.952 -1.117; O 4.387 6.057 -0.290; H 3.692 5.370 -0.452; H 5.192 5.552 -0.108; O -2.048 3.695 5.770; H -2.315 3.733 6.701; H -2.086 2.740 5.512; O -3.114 2.249 0.102; H -3.384 2.056 1.026; H -3.136 1.400 -0.388; O -0.702 5.173 2.416; H -0.160 4.717 3.098; H -0.199 5.117 1.570; O 1.503 7.707 -0.675; H 0.646 8.133 -0.824; H 1.277 6.786 -0.392; O -3.525 -3.706 2.083; H -3.654 -4.666 2.111; H -2.556 -3.581 2.193; O -3.934 2.129 2.813; H -3.306 1.697 3.435; H -3.763 3.088 2.966; O 0.194 1.606 7.424; H -0.282 2.447 7.484; H 0.172 1.386 6.458; O 0.520 3.990 4.653; H 0.729 3.042 4.570; H -0.327 3.986 5.152; O -3.100 0.013 -1.634; H -2.172 -0.012 -1.937; H -3.245 -0.869 -1.225; O -3.224 4.748 3.438; H -2.916 4.488 4.334; H -2.383 4.913 2.951; O -3.158 -2.577 -0.518; H -2.263 -2.371 -0.161; H -3.591 -2.974 0.265"}], "notes_on_the_results": {"doubts": ["[Pd(H₂O)₄]²⁺: In a cluster with outer waters: It has an imaginary wavenumber of 133i cm⁻¹, which was counted as real, so it may not be a minimum."]}, "run_times": ["a search by a learned potential (OrbMol-v2, with a cheap continuum), with single points by B3LYP-D4 in C-PCM water in PySCF, 2 runs (3 to 13 atoms): 18 to 76 s each on 8 vCPUs (AMD EPYC).", "relaxation of the likeliest forms by B3LYP-D4 in C-PCM water, in PySCF, 2 runs (3 to 13 atoms): 17 to 424 s each on 4 vCPUs (AMD EPYC).", "a search by a learned potential (OrbMol-v2, with a cheap continuum), with single points and forces by B3LYP-D4 in C-PCM water in PySCF (13 atoms): 104 s on 8 vCPUs (AMD EPYC).", "vibrations by B3LYP-D4 in C-PCM water, in PySCF, 2 runs (3 to 13 atoms): 5 to 297 s each on 4 vCPUs (AMD EPYC).", "def2-TZVPD single points in PySCF, in four functionals in SMD water, and in ωB97M-V also in C-PCM and a vacuum, 4 runs (3 to 13 atoms): 11 to 255 s each on 4 vCPUs (AMD EPYC).", "a search of outer waters by a learned potential (OrbMol-v2, with a cheap continuum), 8 runs (49 to 72 atoms): 503 to 2,078 s each on 32 vCPUs (AMD EPYC, Intel Xeon).", "relaxation with outer waters by B3LYP-D4 in C-PCM water, in PySCF, 3 runs (49 atoms): 821 to 1,097 s each on 16 vCPUs (AMD EPYC, Intel Xeon).", "vibrations with outer waters by B3LYP-D4 in C-PCM water, in PySCF, 32 runs (49 to 72 atoms): 1,059 to 4,601 s each on 32 vCPUs (AMD EPYC, Intel Xeon).", "def2-TZVPD single points in PySCF, in three functionals in SMD water, 3 runs (49 atoms): 894 to 1,022 s each on 16 vCPUs (AMD EPYC, Intel Xeon).", "a search by a learned potential (OrbMol-v2, with a cheap continuum), with single points by B3LYP-D4 in C-PCM water in PySCF (32 atoms): 749 s on 16 vCPUs (AMD EPYC).", "relaxation of the likeliest forms by B3LYP-D4 in C-PCM water, in PySCF, 3 runs (32 to 36 atoms): 1,535 to 3,051 s each on 16 vCPUs (AMD EPYC, Intel Xeon).", "def2-TZVPD single points in PySCF, in four functionals in SMD water, and in ωB97M-V also in C-PCM and a vacuum, 4 runs (32 atoms): 1,135 to 1,642 s each on 8 vCPUs (AMD EPYC).", "vibrations by B3LYP-D4 in C-PCM water, in PySCF, 3 runs (32 to 36 atoms): 958 to 2,764 s each on 32 vCPUs (AMD EPYC).", "relaxation with outer waters by B3LYP-D4 in C-PCM water, in PySCF, 7 runs (68 to 72 atoms): 1,056 to 2,706 s each on 32 vCPUs (AMD EPYC, Intel Xeon).", "def2-TZVPD single points in PySCF, in three functionals in SMD water, 5 runs (68 to 72 atoms): 1,332 to 2,204 s each on 60 vCPUs (AMD EPYC, Intel Xeon).", "a search by a learned potential (OrbMol-v2, with a cheap continuum), with single points and forces by B3LYP-D4 in C-PCM water in PySCF (42 atoms): 3,112 s on 16 vCPUs (AMD EPYC).", "a search by a learned potential (OrbMol-v2, with a cheap continuum and a closed-shell stand-in for the centre), with single points and forces by B3LYP-D4 in C-PCM water in PySCF (42 atoms): 3,648 s on 16 vCPUs (AMD EPYC).", "def2-TZVPD single points in PySCF, in four functionals in SMD water, and in ωB97M-V also in C-PCM and a vacuum, 4 runs (33 to 36 atoms): 1,156 to 1,490 s each on 16 vCPUs (AMD EPYC, Intel Xeon).", "a search of outer waters by a learned potential (OrbMol-v2, with a cheap continuum), with a closed-shell stand-in for the centre, 2 runs (69 to 72 atoms): 1,949 to 2,271 s each on 32 vCPUs (AMD EPYC)."]}